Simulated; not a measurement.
{"formula": "AgSb5", "space_group": "Cmmm", "property": "optical response and colour of a metal", "method": {"name": "r²SCAN+rVV10", "program": "dft", "known_error": "In our tests on 21 metals, its reflectance near 633 nm missed the measured one by 4 percentage points in the median, but by 19 to 28 in copper, TiN and AuAl₂, and in an earlier test by 38 in VN."}, "notes": ["The spectrum is that of independent particles, without local fields or spin–orbit coupling. The free electrons' damping isn't calculated, but taken as 0.1 eV. The transitions between bands are smeared by 0.1 eV, and their lifetimes, which would smooth peaks and dips, are left out.", "A reflectance is a flat surface's at normal incidence, and the colour is that of its mirror reflection in daylight. They and ε are means over polarisations. The film is free-standing and has that mean ε, and the sunlight is AM1.5G. The sphere is far smaller than the wavelength, and a value for a range is a mean over photon energy.", "The lowest plasmon is taken as the first energy at which ε₁ rises through zero with an ε₂ under 2, or under 5 if that zero is sharp. The strongest peak of energy loss can lie far higher. Over 8 eV ε₁ often grazes zero, so the plasmon can be many eV wide, and another zero could have counted. Its energy hasn't been tested against measurement."], "structure": {"cell": {"a": 4.289, "b": 12.796, "c": 5.976}, "sites": [["Ag", "2a", 0, 0, 0], ["Sb", "2d", 0, 0, 0.5], ["Sb", "4i", 0, 0.3322, 0], ["Sb", "4j", 0, 0.3329, 0.5]], "relaxed_in": "r²SCAN+rVV10", "starting_structure": "a calculated one from the Alexandria database"}, "values": {"unscreened_plasma_energy_of_free_electrons_eV": 7.72, "least_unscreened_plasma_energy_over_polarisations_eV": 7.42, "polarisation_of_plasmon_and_onset": "none, as they are those of the mean ε", "lowest_plasmon_eV": 15.09, "interband_onset_eV": null, "reflectance_percent": {"450 nm": 84, "550 nm": 82, "633 nm": 81, "650 nm": 81}, "permittivity_at_633_nm": {"ε1": -30, "ε2": 25}, "interband_ε2": {"0.5 eV": 98, "0.75 eV": 63, "1 eV": 42, "1.25 eV": 42, "1.5 eV": 46, "2 eV": 23, "3 eV": 6.1, "5 eV": 2.8}, "plasmonic_quality_−ε1/ε2_at_633_nm": 1.2, "colour_CIELAB": {"L*": 93, "a*": 0, "b*": -1, "C*": 1}, "sunlight_absorbed_by_an_opaque_piece_percent": 17, "daylight_through_a_10_nm_film_percent": 14, "width_of_hyperbolic_range_eV": 0.0, "absorption_of_a_small_sphere_in_water_um2_per_um3": {"400 to 700 nm": 6.6, "700 to 1350 nm": 2.0}, "mean_interband_ε2_from_800_to_2500_nm": 54}, "ground_state": {"method": "r²SCAN+rVV10", "program": "dft", "energy_above_hull_meV_per_atom": 103, "magnetic_order": "none"}, "notes_on_the_results": {"notes": ["The free electrons' plasma energy is 7.72 eV (7.7 along a, 7.4 along b and 8.1 along c). With the transitions between bands, the lowest plasmon lies at 15.09 eV, where the mean ε₁ rises through zero and ε₂, with the free electrons' part, is 0.37.", "Up to 8 eV, the mean ε₂ of the transitions between bands has a local peak of 4.7 at 6.3 eV. It is already over 1 at 0.3 eV, the lowest energy that is looked at, so no onset is given. A clear window, in which it stays under 1 just above the plasmon, is looked for only where the plasmon lies under 5 eV.", "At 633 nm, depending on the polarisation, it reflects 83% along a, 79% along b and 81% along c, a contrast of 3 points by the unrounded values.", "Between 0.5 and 5 eV, a small sphere of it in water absorbs with its most prominent peak at 4.70 eV, where its cross-section for each volume is 207 μm² per μm³ and ε is −3.2 + 2.2i for the polarisation that absorbs most. The sphere's plasmon needs ε₁ near −3.5 and a small ε₂."]}, "run_times": {"this_property": ["r²SCAN+rVV10 single point with independent-particle optics (6 atoms, 420 k-points, 210-point k-mesh for the optics, 94 bands, k·p interpolation between the k-points): 2.3 min on 4 vCPUs (Intel Xeon)."]}}